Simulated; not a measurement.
{"formula": "La2RhSe", "space_group": "R-3m", "property": "orbital make-up of the electronic states", "method": {"name": "r²SCAN+rVV10, with Löwdin's projections of the states", "program": "our DFT code", "known_error": "In our tests on 61 crystals, our DFT code and VASP agreed within 0.05 eV on a centre and 1 point on a share nine times in ten, but another choice of orbitals often changes a share by 10 to 60% of itself, and typically moves a centre by 0.1 eV, or by 0.3 for an early metal's d and 0.7 for a metal's p."}, "notes": ["Our DFT code projects the states on free atoms' orbitals, made orthogonal by Löwdin's method, and our own script averages over energy, so counts and shares are approximate.", "A shell's centre is the mean energy of the middle 80% of its filled states, over all its element's atoms, and its marks are the means around their 10% and 90% points. Its count includes its share of the bonds, so a formally empty shell has one too.", "Energies are from the Fermi level, and states are counted down to −12 eV, or −17 for La 5d and Se 4p. A shell may have gaps between its marks, so its centre is a mean and needn't be a level. Weight in a distant band can pull a mark far out, and the centre too.", "Densities of states are of both spins, and are converged to about 5%, except beside narrow peaks and in dips. Those at the Fermi level are averaged over about 0.1 eV, so beside a steep edge they take in its tail.", "The rest of the states lies in shells that aren't named, such as most elements' outer s, or in no orbital, as between the atoms. Most metals' empty p shells aren't projected on, so their neighbours' counts and shares take in part of that weight.", "The d shell of La is wide enough to take in part of the neighbours' states, so its weight in the filled states and at the Fermi level can be too high.", "The f shell of La is empty in the free atom, so its count is mixed in from other states, and its weight in the filled states and at the Fermi level depends much on the projection.", "These states are calculated without spin–orbit coupling, which would split Se 4p."], "values": {"filled_shells": {"La 5d": {"electrons_per_atom": 1.9, "centre_eV": -2.66, "lower_mark_eV": -5.5, "upper_mark_eV": -0.3}, "La 4f": {"electrons_per_atom": 0.2, "centre_eV": -2.21, "lower_mark_eV": -3.4, "upper_mark_eV": -0.7}, "Rh 4d": {"electrons_per_atom": 8.4, "centre_eV": -2.44, "lower_mark_eV": -3.2, "upper_mark_eV": -2.1}, "Se 4p": {"electrons_per_atom": 4.5, "centre_eV": -3.75, "lower_mark_eV": -4.4, "upper_mark_eV": -2.3}}, "states_at_the_fermi_level_per_eV_per_atom": 0.61, "mean_states_per_eV_per_atom_in_ranges_from_the_fermi_level": {"−1.5 to 0 eV": 0.3, "−0.3 to 0 eV": 0.49, "0 to 0.3 eV": 0.66, "0 to 1.5 eV": 0.84}, "shares_at_the_fermi_level_percent": {"La 5d": 67, "La 4f": 7, "Se 4p": 6, "Rh 4d": 3, "the rest": 16}, "states_at_the_fermi_level_per_eV_per_atom_of_its_element": {"La 5d": 0.82, "La 4f": 0.082, "Rh 4d": 0.084, "Se 4p": 0.15}}, "structure": {"cell": {"a": 4.159, "c": 21.916}, "sites": [["La", "6c", 0, 0, 0.258], ["Rh", "3a", 0, 0, 0], ["Se", "3b", 0, 0, 0.5]], "relaxed_in": "r²SCAN+rVV10", "starting_structure": "a calculated one from the Alexandria database"}, "ground_state": {"method": "r²SCAN+rVV10", "program": "our DFT code", "energy_above_hull_meV_per_atom": 73, "magnetic_order": "none"}, "notes_on_the_results": {"notes": ["Within 1.5 eV of the Fermi level the density of states, per eV and atom and averaged over about 0.1 eV, is highest (1.60) at +1.35 eV. Within 1.5 eV of the Fermi level it is lowest (0.018) at −1.00 eV."]}, "run_times": {"this_property": ["Our DFT code, r²SCAN+rVV10 single point with density of states (4 atoms, 10×10×10 k-mesh, 19×19×19 k-mesh for the density of states): 18 s on 16 vCPUs (AMD EPYC)."]}}